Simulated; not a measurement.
{"formula": "BaAg2Hg2O4", "space_group": "P4/nbm", "property": "lattice thermal conductivity", "of": {"temperature_K": 600}, "method": {"name": "the phonons' Boltzmann equation with three-phonon, four-phonon and isotope scattering, and wave-like tunnelling between branches, on forces from r²SCAN", "program": "The DFT code, phono3py 4.13 and FourPhonon 1.3, with our own scripts for the force constants", "known_error": "In our tests near 300 K, some in PBEsol, crystals that were too anharmonic for this method or had imaginary modes came out at 0.3 to 4 times the measured value."}, "notes": ["Wavevectors q are in the reciprocal axes of the conventional cell.", "The values leave out spin–orbit coupling.", "The remaining notes are on the crystal's structure and ground state.", "r²SCAN puts Cu's and Ag's filled d levels too high, so such a compound's gap is typically 0.8 to 1.5 eV too narrow, and can close."], "caution": "Some of these results are doubtful; see the notes after them.", "values": {"conductivity_W_per_m_K": null}, "structure": {"origin_choice": 2, "cell": {"a": 6.821, "c": 7.091}, "sites": [["Ag", "4e", 0, 0, 0], ["Ba", "2b", 0.25, 0.25, 0.5], ["Hg", "4h", 0.75, 0.25, 0.2795], ["O", "8m", 0.0419, 0.9581, 0.2887]], "relaxed_in": "r²SCAN", "starting_structure": "a measured one from the Crystallography Open Database"}, "ground_state": {"method": "r²SCAN", "program": "dft", "energy_above_hull_meV_per_atom": 0, "magnetic_order": "none"}, "notes_on_the_results": {"notes": ["The conductivity isn't settled, since in displacements as large as thermal motion's at 600 K the cubic forces are 30.8% of the harmonic ones, and we trust force constants of the lattice at rest only up to 30%. The fitted force constants give no imaginary phonon.", "Its phonons' widths are on average 10.3% of their frequencies, where we trust this perturbation theory only up to 8%. The solution itself came to 0.80 W/(m K), as a mean over directions. That and the figures below may be far off, and count as no values. In our tests, crystals that were too anharmonic mostly came out at 0.4 to 0.9 times their measured conductivities, but CuI at 4 times. The force constants were fitted to the forces in 66 randomly displaced supercells, with Born charges found by perturbation theory with r²SCAN.", "By direction, the solution came to 0.74 W/(m K) in the plane of a and b, and 0.93 along c.", "The heat capacity is 2.17 MJ/(m³ K). In displacements as large as classical thermal motion's, the cubic forces are 31% of the harmonic ones. The strongest bonds set that figure, which says little of a loosely held atom. Over all the modes, most of which carry little heat, the phonons' widths are on average 10.3% of their frequencies. Four-phonon collisions make 25% of the scattering of those that carry the heat.", "Half of the heat is carried by phonons below 31 cm⁻¹, and nine tenths below 217, in a spectrum that reaches 613 and whose widest gap runs from 277 to 373. Half is carried by free paths of over 8.5 nm, in modes that hold 0.89% of the heat capacity. Half is carried by phonons that are faster than 1.4 km/s, and half by those that live longer than 4.9 ps. These medians follow whichever modes still carry the heat, so more scattering can raise them.", "By frequency, in steps of 50 cm⁻¹ from zero, the shares of the heat are 66, 20, 2, 1, 1, 1, 0, 1, 2 and 2%, with 4% above 500. By branch, counted from the lowest at each wavevector, the first 6 carry 23, 23, 17, 1, 0 and 0%, and the other 48 together 35%.", "These are the 8 modes with the largest shares of the heat on this mesh of 343 wavevectors, each with its number of equivalent wavevectors, its frequency, speed and lifetime, and their joint share: branch 3 at q = (1/7, 0, 1/7), ×8, 31 cm⁻¹, 3.1 km/s, 5.5 ps, 4.6%; branch 2 at q = (1/7, 0, 1/7), ×8, 17 cm⁻¹, 1.7 km/s, 16 ps, 4.2%; branch 3 at q = (0, 0, 1/7), ×2, 25 cm⁻¹, 3.6 km/s, 13 ps, 4.1%; branch 3 at q = (1/7, 0, 0), ×4, 21 cm⁻¹, 2.9 km/s, 7.9 ps, 3.4%; branch 1 at q = (1/7, 0, 0), ×4, 9 cm⁻¹, 1.4 km/s, 30 ps, 2.9%; branch 2 at q = (1/7, 0, 0), ×4, 13 cm⁻¹, 1.7 km/s, 19 ps, 2.9%; branch 1 at q = (1/7, 0, 1/7), ×8, 16 cm⁻¹, 1.6 km/s, 12 ps, 2.8%; branch 2 at q = (1/7, 1/7, 1/7), ×8, 21 cm⁻¹, 1.8 km/s, 11 ps, 2.6%. The modes nearest Γ also stand for the longer waves that the mesh misses, so their shares, and those of the lowest frequencies, depend on the mesh. The four-phonon rates are sampled at random, so the lifetime and share of a mode that is scattered mostly that way can be far off.", "It would be 28% higher without four-phonon scattering, the same with one isotope of each element, and the same by relaxation times, which treat every collision as resisting the flow. Tunnelling between modes gives 34% of it, or 0.27 W/(m K), which is left out of the shares of the heat above. Our own correction for the longest sound waves, which phono3py's mesh samples poorly, gives 10% of the conductivity. In grains of 100 nm, whose walls scatter every phonon, it is 0.74 W/(m K), or 92% as much. That includes 0.27 W/(m K) of tunnelling, which was calculated again with the walls' scattering added to the modes' widths. Of the heat in those grains, tunnelling aside, half is carried below 32 cm⁻¹ and nine tenths below 262, and the lowest three branches carry 58%. With tunnelling, the conductivity within such a grain is 0.69 W/(m K) along a, 0.69 along b and 0.84 along c. Tunnelling isn't calculated again for the mean values without four-phonon scattering and with one isotope of each element, but is held at 0.27 W/(m K).", "By the fitted force constants, the lowest optical mode at Γ is 43 cm⁻¹, moving the atoms mostly perpendicular to c, with 99% of its kinetic energy on Ag; and the lowest mode of the waves that double the cell, at Z, is 30 cm⁻¹, moving the atoms mostly perpendicular to c, with 64% of its kinetic energy on Hg and 27% on Ba. Under 40 cm⁻¹ the fit can be off by tens of cm⁻¹, and can hide a weak instability. A mode can be low because its atoms are heavy, so these shares needn't show which atom is held most loosely.", "At 600 K its phonons are strongly damped. Heat then also shifts their frequencies, which is left out, and can change the value by a third or more.", "A separate calculation of its harmonic spectrum, by frozen waves, found no imaginary mode at its own wavevectors."]}, "run_times": {"this_property": ["Drawing of randomly displaced supercells: 2 s on 4 vCPUs (AMD EPYC).", "r²SCAN single point, 70 runs: from 11 s (72 atoms, 4 k-points) to 50 s (90 atoms, 12 k-points) on 16 vCPUs (AMD EPYC), summing to 27 min.", "r²SCAN DFPT permittivity and Born charges with their ground state (18 atoms, 48 k-points, further k-points of its own for the field's response): 34 s on 16 vCPUs (AMD EPYC).", "phono3py and FourPhonon, phonon Boltzmann transport with three-phonon scattering and randomly sampled four-phonon processes, after a fit of force constants to given forces (18 atoms, 343 three-phonon q-points): 2.9 min on 16 vCPUs (AMD EPYC).", "Together these used 8.2 vCPU-hours."]}}